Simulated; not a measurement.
{"formula": "BaNiS2", "space_group": "Cmcm", "property": "relaxed structure and formation energy", "method": {"name": "r²SCAN", "program": "dft", "known_error": "On compounds other than oxides and halides in our tests, it missed measured formation enthalpies by 0.06 eV per atom and volumes by 1.6% on average. Its competing phases and elements may have used any of our builds. Put on one zero, their energies agreed within 0.13 meV per atom in nine of ten, but about one magnetic run in fifty ended in another state."}, "notes": ["A learned potential took the relaxation's first steps, and DFT finished it. No distortion of lower symmetry was looked for, except any that an order of spins or orbitals brings, so the crystal may be unstable against one.", "The hull is built from a list of measured and predicted phases of these elements, in the same method. Most of those were relaxed by a learned potential and then loosely by DFT, which in a few left the potential's cell as it was.", "In our tests the cohesive energies of 22 transition metals missed by 0.4 eV per atom on average, and a compound carries its elements' errors in proportion.", "The formation energy is relative to bcc Ba, ferromagnetic fcc Ni and orthorhombic S₈."], "caution": "Some of these results are doubtful; see the notes after them.", "structure": {"cell": {"a": 6.734, "b": 10.799, "c": 5.276}, "sites": [["Ba", "4c", 0, 0.3482, 0.25], ["Ni", "4a", 0, 0, 0], ["S", "8g", 0.2236, 0.0897, 0.25]], "relaxed_in": "r²SCAN", "before_relaxation": {"source": "a calculated one from the Alexandria database", "space_group": "Cmcm", "cell": {"a": 6.753, "b": 10.861, "c": 5.325}, "sites": [["Ba", "4c", 0, 0.3476, 0.25], ["Ni", "4a", 0, 0, 0], ["S", "8g", 0.2237, 0.0889, 0.25]]}}, "values": {"formation_energy_eV_per_atom": -1.434, "energy_above_hull_meV_per_atom": 23, "cohesive_energy_eV_per_atom": 4.58, "band_gap_eV": 0.15, "gap_is_direct": true, "least_direct_gap_eV": 0.15, "density_g_per_cm3": 4.5, "volume_Å3_per_atom": 23.98, "magnetic_order": "none", "dimensions_of_bonding": 3, "is_polar": false, "nearest_neighbours_Å": {"Ni–S": 2.22, "Ba–S": 3.17}, "neighbours": {"Ba": "8 S (2 at 3.17, 2 at 3.20 and 4 at 3.30 Å) [distorted BaS₈ cube]", "Ni": "4 S at 2.22 Å and 2 Ni at 2.64 Å [NiS₄ square, angles 85 to 95°]", "S": "2 Ni at 2.22 Å (73° apart) and 4 Ba (1 at 3.17, 1 at 3.20 and 2 at 3.30 Å)"}, "shortest_distances_of_other_pairs_Å": {"Ba–Ni": 3.97}, "lowest_mixture_of_other_formulas": [{"formula": "BaS", "space_group": "Fm-3m", "share_of_atoms": 0.5, "formation_energy_eV_per_atom": -2.428, "structure_is_from": "the Materials Project"}, {"formula": "NiS", "space_group": "P6_3/mmc", "share_of_atoms": 0.5, "formation_energy_eV_per_atom": -0.486}], "energy_above_that_mixture_meV_per_atom": 23}, "measured": ["Measured on BaNiS2 (tetragonal, P4/nmm): density 4.94 g/cm³ (single crystal, directly measured density).", "Measured on BaNiS2 (tetragonal, P4/nmm): density 4.93 g/cm³ (single crystal, from cell volume, X-ray).", "Measured on BaNiS2 (P4/nmm): volume 21.82 Å³/atom (diffraction)."], "notes_on_the_results": {"notes": ["With a gap as narrow as this crystal's, r²SCAN can put the wrong valley lowest, as it does in Ge.", "Through its 8 S, Ba shares faces with 2 Ba, edges with 6 Ba and 6 Ni, and corners with 4 Ba and 4 Ni. Through its 4 S, Ni shares edges with 6 Ba and 2 Ni, and corners with 4 Ba.", "Another structure of this formula, a measured one (COD 4123984) in space group P4/nmm, lies 1 meV per atom below the crystal, which counts as a tie, and its volume is about 6% smaller.", "The relaxed crystal is itself among the listed phases, one built by analogy with a form of BaPdS₂.", "No lower state came from starting with parallel spins.", "The band gap is direct, at Γ.", "In r²SCAN, a gap as narrow as this crystal's is often half the real one, or less."]}, "run_times": {"relaxation_and_ground_state": ["The learned potential PET-OMat, first guess at the structure, which DFT may not use (8 atoms): 11 s on 4 vCPUs (AMD EPYC).", "r²SCAN single point, 6 runs (8 atoms): from 7 s (72 k-points, light settings) to 20 s (256 k-points) on 4 vCPUs, summing to 75 s.", "r²SCAN relaxation (8 atoms, 192 k-points, 5 steps): 10 s on 16 vCPUs (AMD EPYC).", "r²SCAN single point with band energies, 2 runs (8 atoms, 120 k-points): 7 s (bands at 4 k-points) and 23 s (bands at 124 k-points) on 4 vCPUs (AMD EPYC).", "Together these used 10 vCPU-minutes."]}}